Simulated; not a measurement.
{"film": "amorphous Na₂Si₂O₅", "guest": "Ge", "charge": "+2", "method": "Plane-wave PAW DFT in our DFT code, at Γ, in fixed periodic cells with one added atom of the guest. Many starts were proposed by a learned potential, and r²SCAN found every structure here, with a cutoff of 330 eV, coarse grids and a held total spin. Energies are single points at those structures, with a free spin and the program's search for lower electronic states, in r²SCAN, r²SCAN+rVV10 and PBEsol at 570 eV, and in HSE06 and DD-PBE0 at 510 eV. (The cutoffs are smooth, and the program's warnings quote their upper ends, 10% higher.) Another method may prefer another site, spin or path than r²SCAN's. DD-PBE0 is PBE0 with 1/ε∞ of exact exchange, here 0.44. A full shell with a wide gap was tested for a magnetic state only in r²SCAN. There is no spin–orbit coupling, and no thermal or zero-point term. A cell's highest filled and lowest empty Kohn–Sham levels are given where they lie at the guest, shifted for its images, which can put them outside the gap.", "cells": "The film is modelled by 6 periodic cells, with no surface, which were chosen from 8 for a low energy, a wide gap and few dangling bonds. First the learned potential PET-MAD-S 1.6 quenched them from the melt at a median rate of about 70 K/ps, with springs to keep hot anions from pairing. r²SCAN, in an earlier build of our DFT code, then aged each by keeping whichever of over 100 local disturbances lowered it, and r²SCAN+rVV10 relaxed it to zero stress. This record uses 2 of them.", "check_against_measurements": "This film and charge haven't been checked. In the method's main check, which it missed, singly charged ions' barriers in SiO₂ and As₂Se₃ were about a quarter too low. Six looser comparisons were from 56% too low to 31% too high, and four disputed or doubtful measurements were missed by factors of 2 to 9.", "known_errors": "Cells' barriers scatter by a median 21% of their mean. A missed chain leaves a barrier too high, and a missed site too low. Searched twice as hard from another seed, 11 barriers under 2.8 eV moved by a mean of 7% (37% at worst). Higher ones are usually too high: 11 moved by a mean of 12% (39% at worst), mostly downwards. The RPA, at r²SCAN's structures, differed from 113 full shells' barriers by a mean of 4%, and VASP's r²SCAN from 14 barriers by 1%. In cells four times as large, 9 barriers at charge +1 moved by a mean of 1.4%, and 3 other saddles weren't found again. Real films have rarer and deeper traps, and other defects, than a few small cells do.", "film_alone": {"atoms_in_a_cell": {"Na": 24, "O": 60, "Si": 24}, "density_g_per_cm3": 2.49, "r²SCAN_permittivity_at_Γ_as_a_median_of_three_cells": {"static": 5.92, "optical": 2.27}, "gap_at_Γ_eV": {"r²SCAN": 4.28, "r²SCAN+rVV10": 4.16, "PBEsol": 3.69, "HSE06": 5.36, "DD-PBE0": 8.0}}, "definitions": "A cell's barrier is the highest top on the lowest chain of hops found that takes the guest from its lowest site to a site at least 10 Å away, and counts from the lowest site. The search, in r²SCAN, pulled the guest from the low sites in many directions, ran elastic bands between some of them, converged the saddles that mattered, and relaxed to both sides of each. The other methods were run only at the first site and r²SCAN's one or two highest tops, so they can miss their own highest. It's that atom's own barrier, with no field and no other defect. The charge is the whole cell's, and the barrier has no correction for its images. The film's strain energy is that of its atoms as they stand, with the guest taken away, over the untouched film. Its lasting change compares the last site with the first, each emptied and relaxed. Two of the film's atoms count as bonded up to 0.33 Å over their covalent radii's sum, unless both are Si, Ge, B or P and they share two or more N, O or C neighbours. A bond is listed as broken or made only if their distance also changes by over 0.5 Å, and a metal's contacts with metals, Si or Ge aren't listed.", "this_charge's_mean_energy_over_the_stablest_at_mid-gap_eV": {"r²SCAN": 0.0, "HSE06": 0.0}, "methods_spread_percent_of_r²SCAN's": 15, "methods_agree_on_the_cells'_order": true, "by_cell": {"cell 1": {"search": "13 paths that a learned potential proposed, 676 pulls (30 of them drawing together atoms of the film that had lost a bond) and 26 bands met 613 sites and 104 converged saddles, in 51,114 force calls, of which the last 1,100 gained little or nothing. It had gone on from a lower site that was found after it first ended.", "r²SCAN": {"lowest_site": {"film's_bonds_changed": {"broken": {"Na–O": 65, "Si–O": 2}, "made": {"Na–O": 61, "Si–O": 2}}, "neighbours_Å": "O 1.84, O 1.93, O 1.98, Na 3.11", "guest's_Bader_charge_e": 1.36, "cell's_moment_μB": 0, "film's_strain_energy_eV": 3.31, "atoms_within_3.6_Å_of_the_guest_xyz": "O 1.22 -1.37 0.00; O 1.04 1.54 0.54; O -0.55 -0.42 1.86; Na 0.98 -1.31 -2.47; O -1.79 2.47 -0.08; Na -2.60 0.51 -1.62; Si 2.03 1.57 1.80; Na -2.59 1.05 1.51; Si -0.20 0.41 3.19; Na 0.19 3.13 -0.96; Na 0.85 -2.46 2.06; O 1.81 0.97 -2.63; Si 2.47 -2.42 -0.32; O 1.35 0.92 3.15"}, "highest_top": {"distance_from_the_lowest_site_Å": 6.0, "film's_bonds_changed_since_then": {"broken": {"Na–O": 41, "Si–O": 1}, "made": {"Na–O": 41, "Si–O": 1}}, "neighbours_Å": "O 1.90, O 1.93, O 2.30", "guest's_Bader_charge_e": 1.28, "cell's_moment_μB": 0, "highest_filled_level": {"over_the_film's_valence_edge_eV": -0.74, "share_on_the_guest": 0.32}, "lowest_empty_level": {"over_the_film's_valence_edge_eV": 2.26, "share_on_the_guest": 0.53}, "film's_strain_energy_eV": 3.64, "atoms_within_3.6_Å_of_the_guest_xyz": "O -0.39 -1.39 1.23; O -1.18 -0.51 -1.44; O 1.90 -0.31 1.25; O -1.39 2.02 -0.61; Si 1.23 -1.72 1.46; Si -2.01 0.88 -1.62; Na 2.70 1.05 -0.30; O 1.02 2.83 0.51; Na 1.29 1.52 2.35; O 1.70 -2.69 0.25; Si -0.13 3.20 -0.55"}, "hops": [{"top_eV": 2.1, "top_is": "the highest point of a pull or a band, as no saddle converged", "neighbours_at_the_top_Å": "O 1.83, O 1.91, O 1.93, Na 2.76, Na 3.36", "next_site_eV": 0.27, "neighbours_there_Å": "O 1.85, O 1.90, O 1.95, Na 3.16", "guest_moves_Å": 0.4, "film's_largest_move_Å": 4.1, "lesser_sites_passed": 6}, {"top_eV": 2.35, "top_is": "the highest point of a pull or a band, as no saddle converged", "neighbours_at_the_top_Å": "O 1.79, O 1.89, O 1.98, Na 2.91", "next_site_eV": 0.52, "neighbours_there_Å": "O 1.83, O 1.88, O 2.00, Na 2.99, Na 3.16", "guest_moves_Å": 0.2, "film's_largest_move_Å": 6.2, "lesser_sites_passed": 1}, {"top_eV": 2.49, "neighbours_at_the_top_Å": "O 1.89, O 2.02, O 2.06, Na 2.96", "next_site_eV": 0.64, "neighbours_there_Å": "O 1.89, O 1.93, O 2.03", "guest_moves_Å": 3.7, "film's_largest_move_Å": 5.5, "lesser_sites_passed": 8}, {"top_eV": 2.37, "top_is": "the highest point of a pull or a band, as no saddle converged", "neighbours_at_the_top_Å": "O 1.82, O 1.93", "next_site_eV": 1.02, "neighbours_there_Å": "O 1.84, O 1.98, O 2.04, Na 3.40", "guest_moves_Å": 0.2, "film's_largest_move_Å": 1.5, "lesser_sites_passed": 2}, {"top_eV": 3.12, "neighbours_at_the_top_Å": "O 1.90, O 1.93, O 2.30", "next_site_eV": 0.43, "neighbours_there_Å": "O 1.89, O 1.90, O 1.92, Na 3.05, Na 3.22", "guest_moves_Å": 4.0, "film's_largest_move_Å": 2.7, "lesser_sites_passed": 3}, {"top_eV": 2.45, "neighbours_at_the_top_Å": "O 1.81, O 2.20, O 2.36, O 2.37, Na 3.04, Na 3.09", "next_site_eV": 2.26, "neighbours_there_Å": "O 1.85, O 1.86, O 2.28, Na 3.04, Na 3.24", "guest_moves_Å": 5.2, "film's_largest_move_Å": 2.2, "lesser_sites_passed": 5}], "film's_bonds_changed_at_the_end": {"broken": {"Na–O": 51, "Si–O": 1}, "made": {"Na–O": 49, "Si–O": 1}}, "lasting_change_in_the_film_eV": 0.4}}, "cell 2": {"search": "9 paths that a learned potential proposed, 120 pulls and 7 bands met 149 sites and 37 converged saddles, in 9,941 force calls, of which the last 4,857 gained little or nothing.", "r²SCAN": {"lowest_site": {"film's_bonds_changed": {"broken": {"Na–O": 9}, "made": {"Na–O": 8}}, "neighbours_Å": "O 1.85, O 1.86, O 1.97, Na 3.15, Na 3.17", "guest's_Bader_charge_e": 1.33, "cell's_moment_μB": 0, "highest_filled_level": {"over_the_film's_valence_edge_eV": -0.97, "share_on_the_guest": 0.41}, "film's_strain_energy_eV": 4.79, "atoms_within_3.6_Å_of_the_guest_xyz": "O 0.50 -1.28 -1.24; O 0.52 1.54 -0.91; O 1.67 0.00 1.05; Si 2.10 1.89 -1.21; Si 1.74 -0.95 2.34; Na -2.70 -1.51 0.60; Na -2.04 1.15 2.14; O -2.88 -0.36 -1.39; Si 0.17 -1.77 -2.75; O 2.81 0.49 -1.73; O 1.28 -2.44 1.95; Na 1.48 2.60 1.72"}, "highest_top": {"distance_from_the_lowest_site_Å": 6.9, "film's_bonds_changed_since_then": {"broken": {"Na–O": 15}, "made": {"Na–O": 16}}, "neighbours_Å": "O 1.80, O 1.93", "guest's_Bader_charge_e": 1.35, "cell's_moment_μB": 0, "lowest_empty_level": {"over_the_film's_valence_edge_eV": 1.69, "share_on_the_guest": 0.63}, "film's_strain_energy_eV": 4.55, "atoms_within_3.6_Å_of_the_guest_xyz": "O 0.61 0.51 -1.62; O -0.06 1.50 1.21; O -0.79 -0.65 2.53; Si 0.32 -0.81 -2.60; O -0.89 -1.80 -1.92; Si -0.49 0.96 2.68; O 1.43 -2.02 -2.19; O 0.36 -3.32 -0.04; O -2.27 0.83 -2.50; Si 0.20 -3.06 -1.67; Na 2.52 -2.32 0.71"}, "hops": [{"top_eV": 2.78, "neighbours_at_the_top_Å": "O 1.90, O 1.92, Na 3.27", "next_site_eV": 1.57, "neighbours_there_Å": "O 1.85, O 1.89, O 1.98, Na 2.94", "guest_moves_Å": 5.3, "film's_largest_move_Å": 3.5, "lesser_sites_passed": 14}, {"top_eV": 2.96, "neighbours_at_the_top_Å": "O 1.81, O 2.00, O 2.46", "next_site_eV": 1.25, "neighbours_there_Å": "O 1.92, O 1.94, O 1.94, Na 2.79, Na 2.85", "guest_moves_Å": 3.9, "film's_largest_move_Å": 2.2, "lesser_sites_passed": 4}, {"top_eV": 2.47, "neighbours_at_the_top_Å": "O 1.78, O 1.86, Na 2.86, Na 3.03", "next_site_eV": 1.43, "neighbours_there_Å": "O 1.79, O 1.96, O 1.99, Na 2.99, Na 3.27", "guest_moves_Å": 1.7, "film's_largest_move_Å": 2.1}, {"top_eV": 2.41, "neighbours_at_the_top_Å": "O 1.76, O 2.23, Na 2.91", "next_site_eV": 0.88, "neighbours_there_Å": "O 1.90, O 1.94, O 1.96", "guest_moves_Å": 3.4, "film's_largest_move_Å": 2.2, "lesser_sites_passed": 6}, {"top_eV": 3.18, "neighbours_at_the_top_Å": "O 1.80, O 1.93", "next_site_eV": 1.88, "neighbours_there_Å": "O 1.83, O 2.09, O 2.15, Na 3.28", "guest_moves_Å": 3.6, "film's_largest_move_Å": 2.0, "lesser_sites_passed": 6}, {"top_eV": 2.73, "neighbours_at_the_top_Å": "O 1.86, O 1.91, Na 2.68, Na 3.16", "next_site_eV": 2.52, "neighbours_there_Å": "O 1.93, O 1.95, O 2.07, Na 2.63, Na 3.16", "guest_moves_Å": 2.8, "film's_largest_move_Å": 2.1, "lesser_sites_passed": 2}], "film's_bonds_changed_at_the_end": {"broken": {"Na–O": 14}, "made": {"Na–O": 13}}, "lasting_change_in_the_film_eV": -0.04}}}, "doubts": ["Some of these results are doubtful; see the notes after them."], "notes_on_the_results": {"doubts": ["The search in cell 1 was still finding lower chains or sites near its end.", "In cell 2 the guest leaves the film damaged, so a lower way probably exists, which may be a collective one."]}, "run_times": ["further relaxations at one charge, in r²SCAN at the searches' cutoff, in our DFT code, 2 runs (109 atoms): 69 to 74 s each on one H100.", "a stretch of the search for hops, in r²SCAN at the searches' cutoff, in our DFT code, 6 runs (109 atoms): 277 to 2,902 s each on one H100.", "searches for saddles and their ends with a learned potential, and not DFT, 6 runs (109 atoms): 320 to 760 s each on one shared H100.", "saddles from proposed paths, in r²SCAN at the searches' cutoff, in our DFT code, 3 runs (109 atoms): 79 to 193 s each on one H100.", "relaxations of the film with the guest taken out, in r²SCAN at the searches' cutoff, in our DFT code, 3 runs (108 atoms): 416 to 722 s each on 4 vCPUs (AMD EPYC 9755).", "single points in r²SCAN, with the search for lower states, in our DFT code, 9 runs (108 to 109 atoms): 88 to 360 s each on 8 vCPUs (AMD EPYC 9755).", "bands that could complete a lower chain, in r²SCAN at the searches' cutoff, in our DFT code, 2 runs (109 atoms): 31 to 46 s each on one H100.", "single points in r²SCAN, then r²SCAN+rVV10, then PBEsol, with the search for lower states, in our DFT code, 4 runs (109 atoms): 76 to 123 s each on 8 vCPUs (AMD EPYC 9755).", "single points in HSE06, then DD-PBE0, with the search for lower states, in our DFT code, 4 runs (109 atoms): 16 to 22 s each on one H100."]}